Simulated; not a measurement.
{"formula": "Sc2Zr3TaN6", "space_group": "C2/m", "property": "plasma frequency and Fermi velocity", "method": {"name": "r²SCAN", "program": "The DFT code and BoltzTraP2 26.3.1", "known_error": "In our tests on 28 metals, its plasma frequencies missed the measured ones by 13% in the median and were mostly too high, most of all in the magnets Fe and FeSn, at 1.7 and 2.6 times the measured."}, "notes": ["BoltzTraP2 interpolated the bands from 9462 irreducible k-points. The sums over the Fermi surface are at 300 K, without spin–orbit coupling. The plasma frequency is Drude's, unscreened. All electrons are taken to have one mean free path λ, which isn't calculated. Correlations that make electrons heavier are left out."], "values": {"plasma_frequency_eV": 5.76, "rms_fermi_velocity_1e5_m_per_s": 7.49, "resistivity_times_mean_free_path_1e-16_ohm_m2": 11.7, "lowest_plasma_frequency_eV": 4.93, "highest_plasma_frequency_eV": 6.56, "resistivity_times_mean_free_path_along_best_axis_1e-16_ohm_m2": 9.23, "resistivity_times_mean_free_path_along_worst_axis_1e-16_ohm_m2": 15.6}, "structure": {"cell": {"a": 5.526, "b": 9.573, "c": 5.528, "beta": 109.51}, "sites": [["Sc", "4g", 0, 0.1666, 0], ["Zr", "2c", 0, 0, 0.5], ["Zr", "4h", 0, 0.3302, 0.5], ["Ta", "2b", 0, 0.5, 0], ["N", "4i", 0.2515, 0, 0.2462], ["N", "8j", 0.245, 0.3351, 0.239]], "relaxed_in": "r²SCAN", "starting_structure": "a calculated one from the Alexandria database"}, "ground_state": {"method": "r²SCAN", "program": "dft", "energy_above_hull_meV_per_atom": 62, "magnetic_order": "none"}, "notes_on_the_results": {"notes": ["The plasma frequency is 6.56 eV along [101], 5.69 along b and 4.93 along [10−1], with a root mean square of 5.76. On their own k-mesh, these sums have 0.26 states per eV and atom at the Fermi level.", "The resistivity times λ is 9.23 × 10⁻¹⁶ Ω m² at 3° from [101], 12.0 along b and 15.6 at 3° from [10−1], with a harmonic mean of 11.7."]}, "run_times": {"this_property": ["r²SCAN single point with band energies, 15 runs (12 atoms, 288 k-points): from 8 s (bands at 165 k-points) to 45 s (bands at 1,577 k-points) on 16 vCPUs, summing to 4.5 min.", "BoltzTraP2, band interpolation and Boltzmann transport, 3 runs (12 atoms, 6 bands): from 10 s (165 irreducible k-points) to 15 s (1,233 irreducible k-points) on 4 vCPUs (AMD EPYC), summing to 35 s.", "BoltzTraP2, band interpolation and Boltzmann transport, 2 runs (12 atoms, 6 bands): 38 s (3,312 irreducible k-points) and 4.9 min (9,462 irreducible k-points) on 32 vCPUs (AMD EPYC).", "Together these used 4.2 vCPU-hours."]}}